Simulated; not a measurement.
{"formula": "Al4TiO8", "space_group": "C2/m", "property": "orbital make-up of the electronic states", "method": {"name": "r²SCAN, with Löwdin's projections of the states", "program": "our DFT code", "known_error": "In our tests on 61 crystals, our DFT code and VASP agreed within 0.05 eV on a centre and 1 point on a share nine times in ten, but another choice of orbitals often changes a share by 10 to 60% of itself, and typically moves a centre by 0.1 eV, or by 0.3 for an early metal's d and 0.7 for a metal's p."}, "notes": ["Our DFT code projects the states on free atoms' orbitals, made orthogonal by Löwdin's method, and our own script averages over energy, so counts and shares are approximate.", "A shell's centre is the mean energy of the middle 80% of its filled states, over all its element's atoms, and its marks are the means around their 10% and 90% points. Its count includes its share of the bonds, so a formally empty shell has one too.", "What a shell has below the lowest energy that is counted, as in the 2s bands of N, O and F, is left out, so its count can be short.", "Energies are from the valence-band top, and states are counted down to −12 eV. A shell may have gaps between its marks, so its centre is a mean and needn't be a level. Weight in a distant band can pull a mark far out, and the centre too.", "The shares of the highest filled and the lowest empty state are means over any states that are degenerate with them. Those within 0.3 eV can differ, since a flatter band nearby can outweigh that state.", "The rest of the states lies in shells that aren't named, such as most elements' outer s, or in no orbital, as between the atoms. Most metals' empty p shells aren't projected on, so their neighbours' counts and shares take in part of that weight.", "The remaining notes are on the crystal's structure and ground state.", "The gap in r²SCAN is typically 20 to 30% too narrow, by our tests."], "values": {"filled_shells": {"Al 3p": {"electrons_per_atom": 0.6, "centre_eV": -3.93, "lower_mark_eV": -5.6, "upper_mark_eV": -1.9}, "Ti 3d": {"electrons_per_atom": 1.9, "centre_eV": -3.33, "lower_mark_eV": -5.2, "upper_mark_eV": -1.5}, "O 2p": {"electrons_per_atom": 5.1, "centre_eV": -2.77, "lower_mark_eV": -5.4, "upper_mark_eV": -0.7}}, "shares_within_0.3_eV_of_the_valence_band_top_percent": {"O 2p": 96, "Ti 3d": 1, "Al 3p": 1, "the rest": 2}, "shares_within_0.3_eV_of_the_conduction_band_bottom_percent": {"Ti 3d": 83, "O 2p": 13, "Al 3p": 1, "the rest": 3}, "shares_of_the_highest_filled_state_percent": {"O 2p": 96, "Ti 3d": 2, "Al 3p": 1, "the rest": 1}, "shares_of_the_lowest_empty_state_percent": {"Ti 3d": 84, "O 2p": 11, "Al 3p": 1, "the rest": 4}}, "structure": {"cell": {"a": 11.724, "b": 2.934, "c": 9.248, "beta": 123.82}, "sites": [["Al", "4i", 0.238, 0, 0.6323], ["Al", "4i", 0.4631, 0, 0.2892], ["Ti", "2a", 0, 0, 0], ["O", "4i", 0.1048, 0, 0.6846], ["O", "4i", 0.1702, 0, 0.226], ["O", "4i", 0.3564, 0, 0.5435], ["O", "4i", 0.439, 0, 0.0834]], "relaxed_in": "r²SCAN", "starting_structure": "a calculated one, made by putting other elements into a structure from the Materials Project or the Crystallography Open Database and relaxing it with the learned potential PET-OMat"}, "ground_state": {"method": "r²SCAN", "program": "our DFT code", "energy_above_hull_meV_per_atom": 21, "magnetic_order": "none"}, "run_times": {"this_property": ["Our DFT code, r²SCAN single point with density of states (13 atoms, 9×9×9 k-mesh, 20×20×20 k-mesh for the density of states): 90 s on 16 vCPUs (Intel Xeon)."]}}